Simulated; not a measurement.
{"formula": "InSn2", "space_group": "I4/mmm", "property": "plasma frequency and Fermi velocity", "method": {"name": "r²SCAN", "program": "The DFT code and BoltzTraP2 26.3.1", "known_error": "In our tests on 28 metals, its plasma frequencies missed the measured ones by 13% in the median and were mostly too high, most of all in the magnets Fe and FeSn, at 1.7 and 2.6 times the measured."}, "notes": ["BoltzTraP2 interpolated the bands from 525 irreducible k-points. The sums over the Fermi surface are at 300 K, without spin–orbit coupling. The plasma frequency is Drude's, unscreened. All electrons are taken to have one mean free path λ, which isn't calculated. Correlations that make electrons heavier are left out.", "The remaining notes are on the crystal's structure and ground state.", "r²SCAN puts grey tin, the reference for Sn, about 0.1 eV per atom too far below white tin, the metal (against the real difference in Mehl et al., arXiv:2010.07168). So a metal's formation energy can be about 0.1 eV too high for each Sn atom, as our fit to measured intermetallics also finds, with a wide scatter. That changes its energy above the hull only where elemental Sn is a competing phase."], "structure": {"cell": {"a": 3.446, "c": 13.67}, "sites": [["In", "2a", 0, 0, 0], ["Sn", "4e", 0, 0, 0.3323]], "relaxed_in": "r²SCAN", "starting_structure": "a calculated one from the Alexandria database"}, "values": {"plasma_frequency_eV": 9.62, "rms_fermi_velocity_1e5_m_per_s": 14.3, "resistivity_times_mean_free_path_1e-16_ohm_m2": 7.89, "lowest_plasma_frequency_eV": 9.33, "highest_plasma_frequency_eV": 9.75, "resistivity_times_mean_free_path_along_best_axis_1e-16_ohm_m2": 7.6, "resistivity_times_mean_free_path_along_worst_axis_1e-16_ohm_m2": 8.56}, "ground_state": {"method": "r²SCAN", "program": "dft", "energy_above_hull_meV_per_atom": 160, "magnetic_order": "none"}, "notes_on_the_results": {"notes": ["The plasma frequency is 9.75 eV in the ab plane and 9.33 along c, with a root mean square of 9.62. On their own k-mesh, these sums have 0.47 states per eV and atom at the Fermi level.", "The resistivity times λ is 7.60 × 10⁻¹⁶ Ω m² in the ab plane and 8.56 along c, with a harmonic mean of 7.89."]}, "run_times": {"this_property": ["r²SCAN single point with band energies, 5 runs (3 atoms, 512 k-points): from 5 s (bands at 108 k-points) to 11 s (bands at 320 k-points) on 4 vCPUs (AMD EPYC), summing to 43 s.", "BoltzTraP2, band interpolation and Boltzmann transport, 3 runs (3 atoms, 5 bands): from 12 s (525 irreducible k-points) to 16 s (108 irreducible k-points) on 4 vCPUs (AMD EPYC), summing to 41 s.", "Together these used 5.6 vCPU-minutes."]}}